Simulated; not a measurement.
{"formula": "Hf2ON2", "space_group": "P1", "property": "point defect", "of": {"defect": "C on O's site", "site": ["O", "1a", 0.2375, 0.7772, 0.7392]}, "method": {"name": "r²SCAN supercell at one k-point, searched from several starting structures in PBEsol, corrected for its size, and set against HSE06's band edges", "program": "VASP 6.6.1, with our DFT code for the band edges and the permittivity, and pydefect 0.10.1 for the correction", "known_error": "Twenty-four acceptors' levels were 0.26 eV from measured ones on average, and mostly too deep; formation energies were 0.5 eV off for Schottky and Frenkel pairs, nearly all in halides, and a like calculation of neutral oxygen vacancies was 0.8 eV off."}, "notes": ["N₂ and O₂ are taken as no richer than at 1000 K and 1 bar, and all else is at 0 K.", "The remaining notes are on the crystal's structure and ground state.", "The gap in r²SCAN is typically 20 to 30% too narrow, by our tests."], "caution": "Some of these results are doubtful; see the notes after them.", "structure": {"cell": {"a": 8.684, "b": 8.703, "c": 8.708, "alpha": 109.33, "beta": 109.51, "gamma": 109.39}, "sites": [["Hf", "1a", 0, 0, 0], ["Hf", "1a", 0.0101, 0.5, 0.5016], ["Hf", "1a", 0.036, 0.2511, 0.7815], ["Hf", "1a", 0.2265, 0.4716, 0.2614], ["Hf", "1a", 0.2621, 0.2144, 0.4668], ["Hf", "1a", 0.2725, 0.7152, 0.9689], ["Hf", "1a", 0.3003, 0.0375, 0.7523], ["Hf", "1a", 0.4831, 0.7432, 0.7117], ["Hf", "1a", 0.5101, 0.001, 0.4894], ["Hf", "1a", 0.5303, 0.5073, 0.0077], ["Hf", "1a", 0.5488, 0.2533, 0.2856], ["Hf", "1a", 0.7275, 0.9585, 0.2493], ["Hf", "1a", 0.7551, 0.7825, 0.5299], ["Hf", "1a", 0.7696, 0.2968, 0.0369], ["Hf", "1a", 0.7929, 0.5306, 0.7409], ["Hf", "1a", 0.9803, 0.7546, 0.2206], ["O", "1a", 0.0552, 0.9895, 0.766], ["O", "1a", 0.0639, 0.7807, 0.0134], ["O", "1a", 0.2375, 0.7772, 0.7392], ["O", "1a", 0.2675, 0.2704, 0.7287], ["O", "1a", 0.2849, 0.238, 0.2262], ["O", "1a", 0.2885, 0.5127, 0.0482], ["O", "1a", 0.5558, 0.0291, 0.7769], ["O", "1a", 0.7884, 0.2304, 0.2672], ["N", "1a", 0.0089, 0.4627, 0.7349], ["N", "1a", 0.024, 0.5448, 0.2754], ["N", "1a", 0.2409, 0.9575, 0.475], ["N", "1a", 0.2532, 0.4657, 0.5156], ["N", "1a", 0.4645, 0.9669, 0.2257], ["N", "1a", 0.4765, 0.727, 0.45], ["N", "1a", 0.5003, 0.2602, 0.0321], ["N", "1a", 0.5177, 0.7343, 0.9622], ["N", "1a", 0.5436, 0.2743, 0.5446], ["N", "1a", 0.7433, 0.4907, 0.9544], ["N", "1a", 0.7447, 0.7663, 0.7746], ["N", "1a", 0.7518, 0.7271, 0.2706], ["N", "1a", 0.7752, 0.5336, 0.4843], ["N", "1a", 0.7886, 0.047, 0.5361], ["N", "1a", 0.9653, 0.2254, 0.984], ["N", "1a", 0.9786, 0.0157, 0.2351]], "relaxed_in": "r²SCAN", "starting_structure": "a calculated one from the Materials Project"}, "values": {"host_band_gap_eV": 3.16, "stable_charges": [0, -1, -2], "further_charges_may_be_stable": true, "transition_levels": [{"charges": "0/-1", "above_valence_band_eV": 0.62, "below_conduction_band_eV": 2.53}, {"charges": "-1/-2", "above_valence_band_eV": 1.23, "below_conduction_band_eV": 1.93}], "formation_energy_with_fermi_level_at_valence_band_top_eV": {"0": 4.53, "-1": 5.16, "-2": 6.39}, "formation_energy_with_fermi_level_in_mid_gap_eV": 3.23, "growth_for_these_energies": {"favours_the_defect": "most", "chemical_potentials_from_elements_at_0_K_eV": {"C": 0.0, "O": -4.58}, "in_equilibrium_with": ["elemental C", "solid Hf₃N₄ from the Materials Project", "solid Hf₃O₃N₂ from our own calculations", "solid Hf₂CN from our own calculations"]}, "unpaired_electrons": {"0": 0, "-1": 1, "-2": 0}, "capture_of_a_carrier": {"charge_before": -1, "captures": "electron", "zero_phonon_line_eV": 1.93, "relaxation_energy_eV": 0.72, "mean_phonon_energy_meV": 54, "huang_rhys_factor": 13.2, "classical_barrier_to_nonradiative_capture_eV": 0.51, "emission_peak_if_radiative_eV": 1.21, "emission_width_at_300_K_eV": 0.53}}, "ground_state": {"method": "r²SCAN", "program": "our DFT code", "energy_above_hull_meV_per_atom": 6, "magnetic_order": "none"}, "notes_on_the_results": {"notes": ["Charges from 0 to −2 were calculated, in a supercell of 80 atoms whose images lie 10.0 Å apart. There, at one mean-value k-point, away from Γ, VASP relaxed ten defect structures with PBEsol, and then, with r²SCAN, the best at each charge that the defect held. A relaxation stops, often at its first step in the second functional, once it is predicted to gain under 4 meV more in the first or 8 meV in the second, and that gain is counted. One that runs out of steps may have up to 50 meV left. The size correction (after Kumagai and Oba) uses a static permittivity of 24 to 26 by axis. Of three sites it is on the one that is lowest at a charge of −2, by 0.18 and 0.27 eV in PBEsol. Its other charges were started only there, and on another site its levels may differ. Of the eight sites that O has, only three were calculated.", "Aligned by the mean electrostatic potential, HSE06's valence-band top lies 0.46 eV below r²SCAN's, and its conduction-band bottom 0.25 eV above r²SCAN's, whose gap is 2.45 eV with the supercell's settings. These values leave out spin–orbit coupling, which hardly changes the ground state's gap. Unless it is said below, a deep level stays put while those edges move, so its depth changes by that edge's shift.", "At a charge of −2, it has 4 Hf at 2.07 to 2.22 Å, where O had 4 Hf at 2.10 to 2.33 Å. At a charge of −1, with one unpaired electron and 45% of the atoms' spin on one C, it has 4 Hf at 2.14 to 2.33 Å, where O had 4 Hf at 2.10 to 2.33 Å. At a charge of 0, it has 4 Hf at 2.15 to 2.44 Å and 1 N at 2.60 Å, where O had 4 Hf at 2.10 to 2.33 Å and 1 N at 2.79 Å.", "These energies put the crystal 3 meV per atom above its competing phases of other formulas, which is within the functional's error, so it is taken as level with them, which narrows the chemical potentials' range or fixes them.", "At a charge of −1 the defect can capture an electron from the conduction-band bottom, which frees 1.93 eV. The atoms then move, by 2.1 amu^½ Å in mass-weighted distance, and give 0.72 eV to phonons, so the emission peaks at 1.21 eV. Of that relaxation, 0.22 eV is the correction for the cell's size, mostly for the ions' polarisation beyond it. The motion and its forces are only those within the cell. By the forces that set off that motion, the phonons' mean energy is 54 meV, and so the Huang–Rhys factor is 13. That makes the band 0.46 eV wide at half its height in the cold, and 0.53 eV at 300 K. The two states' parabolas cross 0.51 eV up, which is the classical barrier to capture without light. Any error in HSE06's gap passes into these energies. Stiff modes rule the phonons' mean energy, so the Huang–Rhys factor is a lower bound. In our tests in GaN, this method's emission peaks were 0.15 to 0.9 eV too low.", "No run was made at a positive charge, since the search stops where PBEsol shows no level of the defect's own for more holes, so such a state isn't ruled out.", "Only the nearest neighbours are listed, so longer bonds may be left out. HSE06 often makes so wide a gap too narrow, by a few tenths of an eV or, in the widest, by over 2 eV, so levels may lie further from one edge or both than is given, and one just inside the true gap may be missed. The edges' error also passes into the formation energies of charged states, and of those with a shallow or localised carrier.", "The remaining notes are on the crystal's structure and ground state.", "The crystal lies 6 meV per atom above another structure of this formula, one from the Materials Project in space group P1 too but with its atoms arranged differently."]}, "run_times": {"this_property": ["Our DFT code, r²SCAN single point (40 atoms, 3×3×3 k-mesh): 17 s on 16 vCPUs (AMD EPYC).", "Our DFT code, HSE06 single point with band energies (40 atoms, 3×3×3 k-mesh, bands at 3 k-points): 11 min on 32 vCPUs (Intel Xeon).", "Our DFT code, r²SCAN single point with band energies (40 atoms, 48 k-points, bands at 4 k-points): 1.7 min on 16 vCPUs (Intel Xeon).", "Our DFT code, r²SCAN DFPT Γ-point phonons, permittivity and Born charges with their ground state (40 atoms, 3×3×3 k-mesh, further k-points of its own for the field's response): 9.5 min on 16 vCPUs (AMD EPYC).", "pydefect, finite-size charge corrections, 17 runs: 1 to 3 s each on 4 vCPUs, summing to 39 s.", "Its runs, timed or not, include those on the perfect crystal, and any on an element, but not those behind its hull of competing phases."]}}